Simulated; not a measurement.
{"formula": "Ag2Zn2Sn", "space_group": "P4/mbm", "property": "plasma frequency and Fermi velocity", "method": {"name": "r²SCAN", "program": "The DFT code and BoltzTraP2 26.3.1", "known_error": "In our tests on 28 metals, its plasma frequencies missed the measured ones by 13% in the median and were mostly too high, most of all in the magnets Fe and FeSn, at 1.7 and 2.6 times the measured."}, "notes": ["BoltzTraP2 interpolated the bands from 1920 irreducible k-points. The sums over the Fermi surface are at 300 K, without spin–orbit coupling. The plasma frequency is Drude's, unscreened. All electrons are taken to have one mean free path λ, which isn't calculated. Correlations that make electrons heavier are left out.", "The remaining notes are on the crystal's structure and ground state.", "r²SCAN puts grey tin, the reference for Sn, about 0.1 eV per atom too far below white tin, the metal (against the real difference in Mehl et al., arXiv:2010.07168). So a metal's formation energy can be about 0.1 eV too high for each Sn atom, as our fit to measured intermetallics also finds, with a wide scatter. That changes its energy above the hull only where elemental Sn is a competing phase."], "structure": {"cell": {"a": 7.904, "c": 2.911}, "sites": [["Ag", "4g", 0.1753, 0.6753, 0], ["Zn", "4h", 0.3807, 0.8807, 0.5], ["Sn", "2b", 0, 0, 0.5]], "relaxed_in": "r²SCAN", "starting_structure": "a calculated one from the Alexandria database"}, "values": {"plasma_frequency_eV": 7.33, "rms_fermi_velocity_1e5_m_per_s": 11.0, "resistivity_times_mean_free_path_1e-16_ohm_m2": 10.7, "lowest_plasma_frequency_eV": 7.26, "highest_plasma_frequency_eV": 7.37, "resistivity_times_mean_free_path_along_best_axis_1e-16_ohm_m2": 10.6, "resistivity_times_mean_free_path_along_worst_axis_1e-16_ohm_m2": 10.8}, "ground_state": {"method": "r²SCAN", "program": "dft", "energy_above_hull_meV_per_atom": 138, "magnetic_order": "none"}, "notes_on_the_results": {"notes": ["The plasma frequency is 7.37 eV in the ab plane and 7.26 along c, with a root mean square of 7.33. On their own k-mesh, these sums have 0.31 states per eV and atom at the Fermi level.", "The resistivity times λ is 10.8 × 10⁻¹⁶ Ω m² in the ab plane and 10.6 along c, with a harmonic mean of 10.7."]}, "run_times": {"this_property": ["r²SCAN single point with band energies (10 atoms, 252 k-points, bands at 54 k-points): 23 s on 4 vCPUs (Intel Xeon).", "r²SCAN single point with band energies, 9 runs (10 atoms, 252 k-points): from 10 s (bands at 126 k-points) to 40 s (bands at 762 k-points) on 16 vCPUs (Intel Xeon), summing to 3.5 min.", "BoltzTraP2, band interpolation and Boltzmann transport, 5 runs (10 atoms): from 9 s (5 bands, 300 irreducible k-points) to 29 s (5 bands, 1,920 irreducible k-points) on 4 vCPUs (AMD EPYC), summing to 69 s.", "Together these used 62 vCPU-minutes."]}}